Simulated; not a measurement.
{"formula": "CaAlSiH", "space_group": "P3m1", "property": "infrared spectrum", "method": {"name": "r²SCAN, from the harmonic vibrations at Γ and the Born charges", "program": "dft", "known_error": "In our tests of r²SCAN on 200 measured infrared and Raman lines of 41 crystals, half of the frequencies were within 1.6% and nine in ten within 7%, soft ones worst, but no intensity was compared with a measurement."}, "notes": ["By symmetry, the optical modes are 3A1 + 3E, seen in both Raman and infrared spectra.", "Only a few kinds of bond are examined in naming a mode's motion, so it may also stretch others.", "The lines are at their harmonic, transverse frequencies. Stability away from Γ wasn't calculated. Intensities are areas, averaged over directions and for a mole of the formula as it's written. A relative one has the largest as 100. Brackets give the direction of the field that is absorbed. Only the main shares of the kinetic energy are given."], "structure": {"cell": {"a": 4.126, "c": 4.732}, "sites": [["Ca", "1a", 0, 0, 0], ["Al", "1b", "1/3", "2/3", 0.4578], ["Si", "1c", "2/3", "1/3", 0.5671], ["H", "1b", "1/3", "2/3", 0.0916]], "relaxed_in": "r²SCAN", "starting_structure": "a calculated one from the Materials Project"}, "values": {"infrared_active_lines": 6, "strongest_line_cm-1": 760, "its_intensity_km_per_mol": 3547, "total_intensity_km_per_mol": 7948, "highest_polar_longitudinal_frequency_cm-1": 1376, "lines": [{"frequency_cm-1": 171, "symmetry": "E (⊥ c)", "relative_intensity": 9, "raman_active": true, "kinetic_energy": "Ca 58%, Si 23%, Al 19%"}, {"frequency_cm-1": 180, "symmetry": "A1 (∥ c)", "relative_intensity": 11, "raman_active": true, "kinetic_energy": "Ca 49%, Si 49%"}, {"frequency_cm-1": 264, "symmetry": "A1 (∥ c)", "relative_intensity": 0, "raman_active": true, "kinetic_energy": "Al 68%, Si 22%", "motion": "shifts AlH groups"}, {"frequency_cm-1": 444, "symmetry": "E (⊥ c)", "relative_intensity": 28, "raman_active": true, "kinetic_energy": "Al 53%, Si 47%", "motion": "stretches Al–Si"}, {"frequency_cm-1": 760, "symmetry": "E (⊥ c)", "relative_intensity": 100, "raman_active": true, "kinetic_energy": "H 99%", "motion": "turns AlH groups"}, {"frequency_cm-1": 1308, "symmetry": "A1 (∥ c)", "relative_intensity": 76, "raman_active": true, "kinetic_energy": "H 98%", "motion": "stretches Al–H"}]}, "ground_state": {"method": "r²SCAN", "program": "dft", "energy_above_hull_meV_per_atom": 5, "magnetic_order": "none"}, "notes_on_the_results": {"notes": ["The Born charges, as means over directions and each element's atoms, are 2.39 for Ca, 1.81 for Al, −2.72 for Si and −1.48 for H. A line's dipole needn't follow from the mean Born charges, since their principal values run from 1.28 to 2.07 for Al.", "The remaining notes are on the crystal's structure and ground state.", "At its size, the gap in r²SCAN is typically 20 to 40% too narrow, by our tests, and can be under half the real one."]}, "run_times": {"this_property": ["r²SCAN DFPT Γ-point phonons, permittivity and Born charges with their ground state (4 atoms, 448 k-points, 1,584-point k-mesh for the density and further k-points of its own for the field's response): 21 s on 16 vCPUs (AMD EPYC)."]}}